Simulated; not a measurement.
{"material": "amorphous La₄₈Hf₄₄Zr₈ oxide", "nominal_atomic_percent": {"Hf": 15.94, "La": 17.39, "O": 63.77, "Zr": 2.9}, "how_its_cells_were_made": "The learned potential PET-MAD-S 1.6 cooled 6 melts of about 101 atoms (starting temperature 4400 to 4500 K) at 97 to 99 K/ps, with its pressure corrected to DFT's, to 45% of their starting temperature, and then to 300 K in a few ps. VASP, in r²SCAN+rVV10 without spin, then relaxed each glass's atoms and volume at 0 K. Springs kept the hot anions from pairing. So fast a quench leaves more disorder than a real glass has, and the composition may really crystallise or unmix.", "cells": 6, "density": {"method": "The volume that VASP's r²SCAN+rVV10 gave after the learned potential's quench.", "known_error": "It was 4% from the measured density (root mean square) in 45 oxide glasses and dense films.", "g_per_cm3": 7.46}, "thermal_conductivity": {"method": "Calculated by the harmonic theory of Allen and Feldman, in r²SCAN+rVV10 without spin, by our plane-wave PAW DFT code. That relaxed each cell's atoms again at its volume, to 0.003 eV/Å, and found its force constants by perturbation theory, at 500 eV and Γ. They were interpolated to 4×4×4 wavevectors, with the long-ranged forces of the Born charges. A mode's diffusivity sums its couplings to the others by the heat flux, and we gave that sum's delta function a Gaussian's standard deviation of 0.92 to 1 meV, which is four spacings of the lower half of the modes. The modes have Bose–Einstein statistics, and the structure is frozen at every temperature. Anharmonicity, the long free paths of sound waves, any electrons' heat and a film's interfaces are left out.", "known_error": "It usually reads low, and it failed its check on films. For about 55 bulk oxide glasses at room temperature, it gave a median 0.8 of the measured value, and 0.65 to 1.1 for eight in ten. About a quarter of those were measured as diffusivities, which we multiplied by our own heat capacities. For 19 oxide and nitride films the median was 0.8 too, but that range was 0.5 to 1.6, and it predicted the changes between one laboratory's films no better than assuming none. In–Zn and In–Ga–Zn oxides read 0.45 to 0.75, and no oxide of Hf or Zr could be checked. Other temperatures are nearly unchecked, and the cold values can be much lower still, as Si₃N₄'s was at 100 K.", "numerical_tests": "In tests on three to fourteen oxide cells each, other k-points, a higher cutoff or HSE06 moved the value at 300 K by under 2%. Twice the atoms moved Al₂O₃'s by 2%, and SiO₂'s by −1 ± 8%. VASP's force constants, with our own sum, agreed within 3% in two cells.", "cautions": ["Some of these results are doubtful; see the notes after them."], "at_300_k_w_per_m_k": 0.765, "its_standard_error_over_the_cells": 0.01, "by_cell_at_300_k_w_per_m_k": {"1": 0.807, "2": 0.734, "3": 0.746, "4": 0.768, "5": 0.759, "6": 0.775}, "thermal_diffusivity_at_300_k_mm2_per_s": 0.334, "by_temperature_w_per_m_k": {"100 K": 0.412, "150 K": 0.552, "200 K": 0.651, "250 K": 0.719, "300 K": 0.765, "400 K": 0.82, "500 K": 0.85, "600 K": 0.868}, "notes_on_the_results": {"cautions": ["In cell 6, the Bragg reflections are near or over our limit for a glass, so there may be some crystalline order.", "In cell 1, some interpolated modes away from Γ are imaginary, and are left out."]}}, "minimum_thermal_conductivity": {"method": "Cahill and Pohl's formula, for comparison, with the speeds of sound from Voigt's averages of VASP's r²SCAN+rVV10 elastic constants. For those a learned potential proposed how the ions follow a strain.", "known_error": "For about 75 oxides and nitrides, the value at 300 K was a median 1.0 times the measured one, and 0.7 to 1.6 for eight in ten. Such cells' Young's moduli average about a fifth under the measured ones, so the speeds are probably a tenth low.", "longitudinal_and_transverse_speeds_km_per_s": [4.62, 2.37], "at_300_k_w_per_m_k": 0.8, "at_high_temperature_w_per_m_k": 0.87}, "thermodynamics": {"method": "Our harmonic sums over the same r²SCAN+rVV10 modes of our DFT code, at constant volume.", "known_error": "They weren't checked against measurements. They leave out anharmonicity, expansion, the glass transition and the configurational entropy.", "heat_capacity_j_per_g_k": {"100 K": 0.143, "150 K": 0.206, "200 K": 0.252, "250 K": 0.284, "300 K": 0.307, "400 K": 0.334, "500 K": 0.349, "600 K": 0.359}, "vibrational_entropy_at_300_k_j_per_k_and_mole_of_atoms": 23.1, "zero_point_energy_mev_per_atom": 58.7}, "vibrations": {"method": "Our sums over the same harmonic r²SCAN+rVV10 modes and Allen–Feldman diffusivities of our DFT code, with the cells pooled. A participation ratio is 1 where all atoms share a mode's energy equally.", "known_error": "They weren't checked against measurements. In four cells of various glasses, VASP's wavenumbers agreed within about 5 cm⁻¹ (root mean square). So small a cell describes the lowest band poorly, and overstates a localised mode's participation ratio.", "columns": ["per cent of the modes", "their mean diffusivity in mm²/s", "per cent of the conductivity at 300 K", "their mean participation ratio at Γ", "per cent of the infrared intensity at Γ, by the Born charges of every cell"], "by_wavenumber_per_cm": {"0 to 50": [2.5, 0.751, 6.9, 0.2, 0.2], "50 to 100": [10.4, 0.462, 17.7, 0.26, 1.5], "100 to 150": [12.1, 0.39, 17.0, 0.29, 3.0], "150 to 200": [10.1, 0.31, 11.0, 0.35, 5.3], "200 to 250": [8.6, 0.23, 6.6, 0.37, 8.3], "250 to 300": [8.3, 0.271, 7.3, 0.34, 19.4], "300 to 350": [7.9, 0.313, 7.6, 0.34, 19.9], "350 to 400": [7.4, 0.317, 6.7, 0.33, 13.3], "400 to 450": [7.1, 0.299, 5.6, 0.31, 7.7], "450 to 500": [6.4, 0.286, 4.5, 0.29, 6.4], "500 to 550": [5.6, 0.298, 3.7, 0.29, 6.0], "550 to 600": [4.8, 0.284, 2.8, 0.27, 4.1], "600 to 650": [2.7, 0.258, 1.3, 0.23, 1.9], "650 to 700": [2.5, 0.175, 0.7, 0.19, 1.0], "700 to 750": [2.6, 0.12, 0.5, 0.13, 1.4], "750 to 800": [1.1, 0.058, 0.1, 0.07, 0.4], "800 to 850": [0.1, 0.009, 0.0, 0.02, 0.1]}}, "dielectric_response": {"method": "Perturbation theory in r²SCAN+rVV10 by our DFT code, on a shifted 2×2×2 mesh, with the ions' part from the harmonic modes at Γ. One soft mode can dominate that part in a cell, so these are medians over every cell.", "known_error": "These weren't themselves checked against measurements. In 356 oxide cells both constants were a median 2% above those of a method in VASP, whose static constant erred by about 25% against measured oxides. That one was 1.6 to 1.8 times too high for five of nine films with much La or Zr, and only 0.4 to 0.6 of the four highest measured constants, those of Nb₂O₅, SrTa₂O₆, LaLuO₃ and a bismuth borate.", "electronic_dielectric_constant": 4.27, "static_dielectric_constant": 21.9, "mean_born_charges_e": {"Hf": 4.81, "La": 4.16, "O": -2.56, "Zr": 4.8}}, "run_times": ["r²SCAN+rVV10 relaxation, perturbation theory with a field and Allen–Feldman sums in our DFT code, 6 runs (97 to 102 atoms): 702 to 1,000 s each on 16 vCPUs (AMD EPYC)."]}